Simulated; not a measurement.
{"formula": "C13H14FNO6", "space_group": "P-1", "property": "refractive index and optical absorption", "method": {"name": "r²SCAN+rVV10 by independent particles, moved to HSE06's gap, without excitons, local fields, phonons or spin–orbit coupling", "program": "dft", "known_error": "In our tests on three crystals of molecules or rare-gas atoms the refractive index was 6 to 9% too high, partly because their relaxed cells are denser than the measured ones."}, "notes": ["Local fields, which are strong in a molecule or a molecular ion, would lower the index most along its bonds, and can halve the birefringence, though they hardly changed a carbonate's.", "The onsets rest on HSE06's gap, which is too narrow in such crystals, and leave out excitons, which lower a real edge and so take back much of that error, or reverse it. In our two tests, that gap lay 0.3 and 0.4 eV above the measured edge of absorption.", "Coordinates of k are in the reciprocal axes of the conventional cell.", "The remaining notes are on the crystal's structure and ground state.", "In a crystal of molecules, the gap in r²SCAN+rVV10 was typically 35 to 45% narrower than by G₀W₀ in our tests."], "values": {"refractive_index_at_long_wavelengths": 1.69, "electronic_permittivity": 2.85, "refractive_index_at_589_nm": 1.73, "refractive_index_at_589_nm_by_polarisation": {"at 26° from a": 1.59, "at 42° from c": 1.78, "at 39° from b": 1.81}, "birefringence_at_long_wavelengths": 0.19, "birefringence_at_589_nm": 0.228, "abbe_number": 22, "onset_of_direct_absorption_at_1_per_μm_eV": 3.62, "onset_above_band_gap_eV": 0.02, "onset_of_direct_absorption_at_10_per_μm_eV": 3.97, "direct_absorption_at_589_nm_per_μm": 0, "efficiency_of_an_ideal_solar_cell_0.5_μm_thick_by_direct_absorption_percent": 0.7}, "structure": {"cell": {"a": 7.325, "b": 7.876, "c": 12.393, "alpha": 90.14, "beta": 75.78, "gamma": 67.83}, "sites": [["C", "2i", 0.0318, 0.3131, 0.3895], ["C", "2i", 0.0329, 0.1842, 0.7053], ["C", "2i", 0.1766, 0.6682, 0.2317], ["C", "2i", 0.2049, 0.4909, 0.2915], ["C", "2i", 0.186, 0.6661, 0.5643], ["C", "2i", 0.2063, 0.6318, 0.1075], ["C", "2i", 0.226, 0.4617, 0.0626], ["C", "2i", 0.2222, 0.761, 0.0314], ["C", "2i", 0.2511, 0.4245, 0.949], ["C", "2i", 0.2522, 0.7235, 0.9173], ["C", "2i", 0.2619, 0.5559, 0.8763], ["C", "2i", 0.3858, 0.0589, 0.6944], ["C", "2i", 0.468, 0.1568, 0.6025], ["H", "2i", 0.1064, 0.3157, 0.4553], ["H", "2i", 0.1233, 0.1874, 0.3326], ["H", "2i", 0.1863, 0.7764, 0.5117], ["H", "2i", 0.2197, 0.3544, 0.1162], ["H", "2i", 0.2561, 0.6775, 0.6307], ["H", "2i", 0.2603, 0.2921, 0.9183], ["H", "2i", 0.2661, 0.8269, 0.8625], ["H", "2i", 0.2779, 0.5341, 0.5135], ["H", "2i", 0.2814, 0.5272, 0.788], ["H", "2i", 0.3715, 0.9279, 0.4372], ["H", "2i", 0.3874, 0.9291, 0.6627], ["H", "2i", 0.3846, 0.1796, 0.5386], ["H", "2i", 0.4688, 0.0335, 0.7586], ["H", "2i", 0.459, 0.2887, 0.6356], ["O", "2i", 0.0291, 0.4707, 0.3261], ["O", "2i", 0.0573, 0.1001, 0.6182], ["O", "2i", 0.1134, 1.0123, 0.1632], ["O", "2i", 0.1761, 0.1751, 0.7555], ["O", "2i", 0.2891, 1.022, -0.0028], ["O", "2i", 0.3665, 0.3907, 0.3054], ["N", "2i", 0.2085, 0.9435, 0.0668], ["F", "2i", 0.325, 0.7245, 0.2495]], "relaxed_in": "r²SCAN+rVV10", "starting_structure": "a measured one from the Crystallography Open Database"}, "ground_state": {"method": "r²SCAN+rVV10", "program": "dft", "energy_above_hull_meV_per_atom": 338, "magnetic_order": "none"}, "notes_on_the_results": {"notes": ["Every transition is moved up by 0.95 eV, which makes the least direct gap 3.62 eV, as in HSE06. That is also its band gap, to within 0.02 eV.", "The transition across r²SCAN+rVV10's least direct gap, at the zone-boundary point k = (0, 0.5, −0.5), is weak: its Kane energy 2|p|²/m is 0.15 eV, as a mean over polarisations. The first transition at that point whose mean Kane energy is 1 eV or more lies 0.80 eV higher.", "Some polarisation reaches 1 per μm at 3.62 eV, and at 4.36 eV all of them do, a spread of 0.74 eV. The first polarisation lies at 41° from c and the last at 23° from a, 78° apart.", "Up to 11 eV, the mean ε₂, smoothed by 0.1 eV, has 5 peaks, of which the lowest in energy and the most prominent are 1.6 at 4.1 eV, 2.2 at 6.2 eV, 2.1 at 6.8 eV and 1.7 at 7.3 eV.", "The remaining notes are on the crystal's structure and ground state.", "Its volume ends 6% smaller than in the measured structure from which it began. The calculation leaves out thermal and zero-point expansion."]}, "run_times": {"this_property": ["HSE06 single point with band energies (70 atoms, 18 k-points, bands at 7 k-points): 26 s on 32 vCPUs (AMD EPYC).", "r²SCAN+rVV10 single point with independent-particle optics (70 atoms, 32 k-points, 8-point k-mesh for the optics, 275 bands, k·p interpolation between the k-points): 30 s on 16 vCPUs (AMD EPYC).", "r²SCAN+rVV10 single point with independent-particle optics (70 atoms, 32 k-points, 1 k-point for the optics, 96 empty bands): 50 s on 16 vCPUs (Intel Xeon).", "Together these used 35 vCPU-minutes."]}}